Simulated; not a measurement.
{"formula": "CsRb2PaCl8", "space_group": "P2/m", "property": "electric field gradients and quadrupole couplings", "method": {"name": "r²SCAN+rVV10", "program": "dft", "known_error": "In our tests on 74 crystals, 83 quadrupole couplings of various elements lay typically 10% from the measured ones, and within 25% four times in five, though small ones can be far off."}, "notes": ["The gradients are for atoms at rest. Vzz is the tensor's principal value of largest size. A coupling is the size of eQVzz/h, for the isotope's tabulated quadrupole moment Q (Stone, IAEA, INDC(NDS)-0833, 2021). A site's number counts its element's sites in the structure's order.", "Spin–orbit coupling is left out, which can move the gradients at and beside Pa. In our tests it moved some heavy elements' by next to nothing, and Bi's in Bi₂Se₃ by over half.", "The remaining notes are on the crystal's structure and ground state.", "Few compounds of Pa have been made, so a missing competing phase is likelier than usual.", "Where empty 5f levels set the gap, that in r²SCAN+rVV10 can be far narrower than a hybrid functional's, and we haven't tested it against measurement.", "With spin–orbit coupling a gap in r²SCAN+rVV10 is usually too narrow, so it needn't be nearer the real one than the gap without."], "structure": {"cell": {"a": 5.859, "b": 10.248, "c": 7.345, "beta": 107.63}, "sites": [["Cs", "1a", 0, 0, 0], ["Rb", "2l", 0.5, 0.2292, 0.5], ["Pa", "1b", 0, 0.5, 0], ["Cl", "2m", 0.3879, 0, 0.7306], ["Cl", "2n", 0.4296, 0.5, 0.2221], ["Cl", "4o", 0.078, 0.3187, 0.7865]], "relaxed_in": "r²SCAN+rVV10", "starting_structure": "a calculated one from the Alexandria database"}, "values": {"sites": {"Cs": {"Vzz_1e21_V_per_m2": -13.8, "asymmetry": 0.43, "isotope": "133Cs", "quadrupole_coupling_size_MHz": 1.15, "highest_NQR_line_MHz": 0.241}, "Rb": {"Vzz_1e21_V_per_m2": 5.33, "asymmetry": 0.55, "isotope": "87Rb", "quadrupole_coupling_size_MHz": 17.2, "highest_NQR_line_MHz": 9.03}, "Pa": {"Vzz_1e21_V_per_m2": null}, "Cl1": {"Vzz_1e21_V_per_m2": -1.88, "asymmetry": 0.18, "Vzz_axis": "at 54° to its shortest bond (to Rb)", "isotope": "35Cl", "quadrupole_coupling_size_MHz": 3.7, "highest_NQR_line_MHz": 1.86}, "Cl2": {"Vzz_1e21_V_per_m2": 3.89, "asymmetry": 0.17, "Vzz_axis": "towards a neighbouring Pa", "isotope": "35Cl", "quadrupole_coupling_size_MHz": 7.69, "highest_NQR_line_MHz": 3.86}, "Cl3": {"Vzz_1e21_V_per_m2": 4.03, "asymmetry": 0.09, "Vzz_axis": "towards a neighbouring Pa", "isotope": "35Cl", "quadrupole_coupling_size_MHz": 7.97, "highest_NQR_line_MHz": 3.99}}}, "ground_state": {"method": "r²SCAN+rVV10", "program": "dft", "energy_above_hull_meV_per_atom": 95, "magnetic_order": "none"}, "notes_on_the_results": {"notes": ["In 10²¹ V/m², Vzz comes out as +21.4 (asymmetry 0.31) at Pa. That isn't given as a value, since the f shell may be partly filled, and this calculation can't be relied on for which of its orbitals are filled.", "By Löwdin's projections, Cl1's p orbital along the axis of Vzz holds 1.91 electrons, and the two across it 1.90 each on average; Cl2's p orbital along the axis of Vzz holds 1.71 electrons, and the two across it 1.81 each on average; Cl3's p orbital along the axis of Vzz holds 1.69 electrons, and the two across it 1.80 each on average. These counts move charge from anions to cations, so they compare only between sites with like neighbours, and to about 0.03 electron. In our tests an imbalance of under 0.2 electron followed the gradient poorly."]}, "run_times": {"this_property": ["r²SCAN+rVV10 single point with electric field gradients (12 atoms, 90 k-points): 11 s on 16 vCPUs (Intel Xeon).", "r²SCAN+rVV10 single point (12 atoms, 90 k-points): 17 s on 16 vCPUs (Intel Xeon).", "Together these used 7.5 vCPU-minutes."]}}